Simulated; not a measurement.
{"formula": "Sc8Al2Sn", "space_group": "C2/m", "property": "magnetic moments under pressure", "method": {"name": "r²SCAN, from cells of slightly less and more volume with the shape and atoms relaxed, at 0 K", "program": "dft", "known_error": "In our tests of r²SCAN on three strongly magnetic metals, the net moment's fall with pressure was within 12% of the measured one in two of them, but three times too small in YFe₂, and in 29 crystals whose d ln m/d ln V was 1 or more, another meta-GGA found no magnetic order in half, and typically differed by a factor of two in the rest."}, "notes": ["The values leave out spin–orbit coupling."], "caution": "The crystal's structure or ground state is in some doubt; see the notes after the results.", "values": {"log_moment_slope_with_log_volume": 0.12, "hydrostatic_bulk_modulus_GPa": 68.1}, "structure": {"cell": {"a": 15.039, "b": 4.796, "c": 7.707, "beta": 118.36}, "sites": [["Sc", "4i", 0.0982, 0, 0.4595], ["Sc", "4i", 0.1842, 0, 0.9439], ["Sc", "4i", 0.3514, 0, 0.7999], ["Sc", "4i", 0.4417, 0, 0.2785], ["Al", "4i", 0.2798, 0, 0.3749], ["Sn", "2a", 0, 0, 0]], "relaxed_in": "r²SCAN", "starting_structure": "a calculated one from the Alexandria database"}, "ground_state": {"method": "r²SCAN", "program": "dft", "energy_above_hull_meV_per_atom": 69, "magnetic_order": "antiferromagnetic", "kind_of_order_is_decided_in_this_method": false}, "notes_on_the_results": {"notes": ["With 2% less and more volume (steps of 0.02 in ln V), and the shape and atoms relaxed, in the same magnetic order, the pressure changes by +1.41 and −1.31 GPa, which is a bulk modulus of 68.1 GPa. Each 1% of volume changes a by 0.32%, b by 0.35% and c by 0.33%, and the angles too.", "The integral of the spin density's size, which is 0.13 μB per atom, changes by −0.25% when squeezed and by +0.22% when stretched, so d ln m/d ln V is 0.12.", "The remaining notes are on the crystal's structure and ground state.", "The magnetic order is undecided, since the lowest states are too close to rank with confidence. DFT often gives a metal weak moments that the real one lacks, so this one's may not be real."]}, "run_times": {"this_property": ["r²SCAN relaxation in a fixed cell, 9 runs (22 atoms, 240 k-points, spin-polarised): from 64 s (1 step) to 6.8 min (5 steps) on 16 vCPUs, summing to 36 min."]}}